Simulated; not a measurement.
{"formula": "ZrTi2Co", "space_group": "P4/mmm", "property": "orbital make-up of the electronic states", "method": {"name": "r²SCAN, with Löwdin's projections of the states", "program": "our DFT code", "known_error": "In our tests on 61 crystals, our DFT code and VASP agreed within 0.05 eV on a centre and 1 point on a share nine times in ten, but another choice of orbitals often changes a share by 10 to 60% of itself, and typically moves a centre by 0.1 eV, or by 0.3 for an early metal's d and 0.7 for a metal's p."}, "notes": ["Our DFT code projects the states on free atoms' orbitals, made orthogonal by Löwdin's method, and our own script averages over energy, so counts and shares are approximate.", "A shell's centre is the mean energy of the middle 80% of its filled states, over all its element's atoms, and its marks are the means around their 10% and 90% points. Its count includes its share of the bonds, so a formally empty shell has one too.", "Energies are from the Fermi level, and states are counted down to −12 eV, or −17 for Zr 4d and Ti 3d. A shell may have gaps between its marks, so its centre is a mean and needn't be a level. Weight in a distant band can pull a mark far out, and the centre too.", "Densities of states are of both spins, and are converged to about 5%, except beside narrow peaks and in dips. Those at the Fermi level are averaged over about 0.1 eV, so beside a steep edge they take in its tail.", "The rest of the states lies in shells that aren't named, such as most elements' outer s, or in no orbital, as between the atoms. Most metals' empty p shells aren't projected on, so their neighbours' counts and shares take in part of that weight.", "The remaining notes are on the crystal's structure and ground state.", "r²SCAN puts the magnetic metals Cr, Fe and Co too low in energy beside many of their compounds, so one that has been made can seem unstable, most of all where that element is among its competing phases.", "r²SCAN can give a metal moments that are too large, or that the real one lacks, and can choose the wrong order."], "caution": "The crystal's structure or ground state is in some doubt; see the notes after the results.", "structure": {"cell": {"a": 3.051, "c": 7.129}, "sites": [["Zr", "1a", 0, 0, 0], ["Ti", "2h", 0.5, 0.5, 0.2948], ["Co", "1b", 0, 0, 0.5]], "relaxed_in": "r²SCAN", "starting_structure": "a calculated one from the Alexandria database"}, "values": {"filled_shells": {"Zr 4d": {"electrons_per_atom": 3.4, "centre_eV": -1.35, "lower_mark_eV": -2.9, "upper_mark_eV": -0.3}, "Ti 3d": {"electrons_per_atom": 2.9, "centre_eV": -1.59, "lower_mark_eV": -3.4, "upper_mark_eV": -0.2}, "Co 3d": {"electrons_per_atom": 7.8, "centre_eV": -2.51, "lower_mark_eV": -3.7, "upper_mark_eV": -1.3}}, "states_at_the_fermi_level_per_eV_per_atom": 0.91, "mean_states_per_eV_per_atom_in_ranges_from_the_fermi_level": {"−1.5 to 0 eV": 1.1, "−0.3 to 0 eV": 1.18, "0 to 0.3 eV": 0.77, "0 to 1.5 eV": 1.25}, "shares_at_the_fermi_level_percent": {"Ti 3d": 54, "Zr 4d": 22, "Co 3d": 9, "the rest": 15}, "states_at_the_fermi_level_per_eV_per_atom_of_its_element": {"Zr 4d": 0.79, "Ti 3d": 0.98, "Co 3d": 0.32}}, "ground_state": {"method": "r²SCAN", "program": "our DFT code", "energy_above_hull_meV_per_atom": 65, "magnetic_order": "ferromagnetic", "kind_of_order_is_decided_in_this_method": false}, "repeats": [{"of": "the analysis of the shells", "report": ["Our own script projected VASP's r²SCAN states of our DFT code's structure on free atoms' orbitals, made orthogonal by Löwdin's method, so counts and shares are approximate.", "Filled states per atom, of the shells that this analysis covers, with their centre, and in brackets their mean energies around the 10% and the 90% mark: Zr 4d, 3.4 electrons at −1.35 eV (−2.92 to −0.31); Ti 3d, 2.9 electrons at −1.58 eV (−3.39 to −0.23); Co 3d, 7.8 electrons at −2.52 eV (−3.72 to −1.32).", "Energies are from the Fermi level, and states are counted down to −12 eV, or −17 for Zr 4d and Ti 3d. A shell may have gaps between its marks, and a little weight in a distant band can pull either one far out."]}, {"of": "the analysis of the Fermi level", "report": ["Our own script projected VASP's r²SCAN states of our DFT code's structure on free atoms' orbitals, made orthogonal by Löwdin's method, so counts and shares are approximate.", "States at the Fermi level, per eV and per atom of each element: Zr 4d 0.790, Ti 3d 0.983 and Co 3d 0.311. So the states there are 22% Zr 4d, 54% Ti 3d, 9% Co 3d and 16% in other orbitals.", "All the states, of both spins, per eV and atom: 0.907 at the Fermi level. Below it they average 1.186 over 0.3 eV and 1.094 over 1.5 eV, and above it 0.765 and 1.240.", "Within 1.5 eV of the Fermi level, and averaged over about 0.1 eV, that density is highest (2.18) at the upper end of that range. It is lowest (0.75) at +0.20 eV."]}], "notes_on_the_results": {"notes": ["Within 1.5 eV of the Fermi level the density of states, per eV and atom and averaged over about 0.1 eV, is highest (2.19) at the upper end of that range. Within 1.5 eV of the Fermi level it is lowest (0.75) at +0.20 eV.", "The remaining notes are on the crystal's structure and ground state.", "Another structure of this formula, one from OQMD in space group Cmcm, lies 20 meV per atom below the crystal.", "The magnetic order is undecided, since the lowest states are too close to rank with confidence."]}, "run_times": {"this_property": ["Our DFT code, r²SCAN single point with density of states (4 atoms, 720 k-points, 3,969-point k-mesh for the density of states, spin-polarised): 37 s on 4 vCPUs (AMD EPYC)."]}}